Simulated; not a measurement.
{"formula": "CsErSiS4", "space_group": "P2_12_12_1", "property": "Raman spectrum", "method": {"name": "harmonic modes at Γ, from force constants by displacements in r²SCAN+rVV10, and Born charges and Raman tensors by perturbation theory in r²SCAN, with Placzek's formula for a powder's areas at 532 nm and 300 K, off resonance", "program": "Our DFT code, with our own scripts for the modes, their symmetries and their areas", "known_error": "In our tests on 40 insulators, half of 110 measured Raman lines were met within 1.4%, and nine in ten within 7%; the line of largest area was the one that is measured strongest in 8 of 10 crystals (whose spectra we took from memory), and no efficiency was set against a measured one."}, "notes": ["Strongest means of largest area. Widths aren't calculated, and a narrow line may stand taller.", "Only a few kinds of bond are examined in naming a mode's motion, so it may also stretch others.", "Our tests of these vibrations against measurement had no crystal with a partly filled 4f shell in the core.", "The remaining notes are on the crystal's structure and ground state.", "Er is calculated as trivalent, with its 4f electrons held in the core, so their moment and levels are left out. Its PAW file is pslibrary's, regenerated with an added f projector that was set by agreement with VASP.", "The gap in r²SCAN+rVV10 is usually too narrow, but the 4f levels that are left out, above all Pr's and Tb's, can really lie inside a wide gap, and make the real one narrower still."], "caution": "Some of these results are doubtful; see the notes after them.", "structure": {"cell": {"a": 6.267, "b": 6.633, "c": 17.537}, "sites": [["Cs", "4a", 0.001, 0.0102, 0.0309], ["Er", "4a", 0.2078, 0.5186, 0.7281], ["Si", "4a", 0.2098, 0.0205, 0.3324], ["S", "4a", 0.0571, 0.5155, 0.0955], ["S", "4a", 0.0641, 0.7465, 0.8528], ["S", "4a", 0.1021, 0.2459, 0.8437], ["S", "4a", 0.1055, 0.0769, 0.2196]], "relaxed_in": "r²SCAN+rVV10", "starting_structure": "a measured one from the Crystallography Open Database"}, "values": {"lines_allowed_by_symmetry": 81, "strongest_line_cm-1": 409, "strongest_line_percent_of_area": 40, "strongest_line_efficiency_1e-9_per_cm_per_sr": 340, "total_efficiency_1e-9_per_cm_per_sr": 860, "lines": [{"frequency_cm-1": 19, "symmetry": "B1", "area_percent_of_strongest": null, "kinetic_energy_and_motion": "Er 52%, S 38%"}, {"frequency_cm-1": 24, "symmetry": "A", "area_percent_of_strongest": null, "kinetic_energy_and_motion": "Er 49%, S 32%"}, {"frequency_cm-1": 30, "symmetry": "A", "area_percent_of_strongest": null, "kinetic_energy_and_motion": "Cs 99%"}, {"frequency_cm-1": 37, "symmetry": "B3", "area_percent_of_strongest": null, "kinetic_energy_and_motion": "Cs 70%, Er 18%"}, {"frequency_cm-1": 40, "symmetry": "B2", "area_percent_of_strongest": null, "kinetic_energy_and_motion": "Cs 99%"}, {"frequency_cm-1": 41, "symmetry": "B1", "area_percent_of_strongest": null, "kinetic_energy_and_motion": "Cs 97%"}, {"frequency_cm-1": 43, "symmetry": "B1", "area_percent_of_strongest": null, "kinetic_energy_and_motion": "Cs 91%"}, {"frequency_cm-1": 50, "symmetry": "B3", "area_percent_of_strongest": null, "kinetic_energy_and_motion": "Er 53%, S 30%"}, {"frequency_cm-1": 54, "symmetry": "B2", "area_percent_of_strongest": "<1", "kinetic_energy_and_motion": "Cs 63%, Er 25%"}, {"frequency_cm-1": 55, "symmetry": "B3", "area_percent_of_strongest": 1, "kinetic_energy_and_motion": "Cs 83%"}, {"frequency_cm-1": 58, "symmetry": "A", "area_percent_of_strongest": "<1", "kinetic_energy_and_motion": "Cs 80%"}, {"frequency_cm-1": 66, "symmetry": "A", "area_percent_of_strongest": 4, "kinetic_energy_and_motion": "Cs 93%"}, {"frequency_cm-1": 70, "symmetry": "B3", "area_percent_of_strongest": "<1", "kinetic_energy_and_motion": "Cs 94%"}, {"frequency_cm-1": 81, "symmetry": "B2", "area_percent_of_strongest": "<1", "kinetic_energy_and_motion": "Er 62%, Cs 25%"}, {"frequency_cm-1": 81, "symmetry": "A", "area_percent_of_strongest": "<1", "kinetic_energy_and_motion": "Er 86%"}, {"frequency_cm-1": 84, "symmetry": "B2", "area_percent_of_strongest": 1, "kinetic_energy_and_motion": "Cs 66%, Er 30%"}, {"frequency_cm-1": 85, "symmetry": "B1", "area_percent_of_strongest": 2, "kinetic_energy_and_motion": "Er 71%, Cs 19%"}, {"frequency_cm-1": 86, "symmetry": "B3", "area_percent_of_strongest": 1, "kinetic_energy_and_motion": "Er 87%"}, {"frequency_cm-1": 86, "symmetry": "B1", "area_percent_of_strongest": "<1", "kinetic_energy_and_motion": "Cs 51%, Er 40%"}, {"frequency_cm-1": 89, "symmetry": "A", "area_percent_of_strongest": 1, "kinetic_energy_and_motion": "Er 75%, S 18%"}, {"frequency_cm-1": 89, "symmetry": "B2", "area_percent_of_strongest": 2, "kinetic_energy_and_motion": "Er 71%, S 16%"}, {"frequency_cm-1": 103, "symmetry": "B2", "area_percent_of_strongest": "<1", "kinetic_energy_and_motion": "S 67%, Er 24%; stretches Er–S"}, {"frequency_cm-1": 104, "symmetry": "A", "area_percent_of_strongest": 7, "kinetic_energy_and_motion": "S 66%, Er 23%; stretches Er–S"}, {"frequency_cm-1": 128, "symmetry": "B3", "area_percent_of_strongest": "<1", "kinetic_energy_and_motion": "S 68%, Si 22%; shifts SiS₄ groups"}, {"frequency_cm-1": 128, "symmetry": "B1", "area_percent_of_strongest": "<1", "kinetic_energy_and_motion": "S 68%, Si 22%; shifts SiS₄ groups"}, {"frequency_cm-1": 137, "symmetry": "B2", "area_percent_of_strongest": 1, "kinetic_energy_and_motion": "S 79%"}, {"frequency_cm-1": 137, "symmetry": "A", "area_percent_of_strongest": 4, "kinetic_energy_and_motion": "S 80%"}, {"frequency_cm-1": 144, "symmetry": "A", "area_percent_of_strongest": 6, "kinetic_energy_and_motion": "S 79%, Er 16%; stretches Er–S"}, {"frequency_cm-1": 145, "symmetry": "B2", "area_percent_of_strongest": "<1", "kinetic_energy_and_motion": "S 79%, Er 15%; stretches Er–S"}, {"frequency_cm-1": 148, "symmetry": "B1", "area_percent_of_strongest": "<1", "kinetic_energy_and_motion": "S 44%, Er 38%, Si 17%; stretches Er–S"}, {"frequency_cm-1": 149, "symmetry": "B3", "area_percent_of_strongest": "<1", "kinetic_energy_and_motion": "S 58%, Er 32%; stretches Er–S"}, {"frequency_cm-1": 153, "symmetry": "B1", "area_percent_of_strongest": 1, "kinetic_energy_and_motion": "S 91%; turns SiS₄ groups"}, {"frequency_cm-1": 153, "symmetry": "B3", "area_percent_of_strongest": 2, "kinetic_energy_and_motion": "S 93%; turns SiS₄ groups"}, {"frequency_cm-1": 154, "symmetry": "B1", "area_percent_of_strongest": 1, "kinetic_energy_and_motion": "S 77%; turns SiS₄ groups"}, {"frequency_cm-1": 159, "symmetry": "B3", "area_percent_of_strongest": 2, "kinetic_energy_and_motion": "S 74%"}, {"frequency_cm-1": 160, "symmetry": "B2", "area_percent_of_strongest": 2, "kinetic_energy_and_motion": "S 73%, Si 22%"}, {"frequency_cm-1": 160, "symmetry": "A", "area_percent_of_strongest": 16, "kinetic_energy_and_motion": "S 73%, Si 23%"}, {"frequency_cm-1": 169, "symmetry": "B1", "area_percent_of_strongest": "<1", "kinetic_energy_and_motion": "S 65%, Er 22%; stretches Er–S"}, {"frequency_cm-1": 173, "symmetry": "B3", "area_percent_of_strongest": "<1", "kinetic_energy_and_motion": "S 52%, Er 26%, Si 21%"}, {"frequency_cm-1": 179, "symmetry": "B2", "area_percent_of_strongest": "<1", "kinetic_energy_and_motion": "S 75%; stretches Er–S"}, {"frequency_cm-1": 179, "symmetry": "A", "area_percent_of_strongest": 3, "kinetic_energy_and_motion": "S 75%; stretches Er–S"}, {"frequency_cm-1": 189, "symmetry": "A", "area_percent_of_strongest": 5, "kinetic_energy_and_motion": "S 88%; stretches Er–S"}, {"frequency_cm-1": 189, "symmetry": "B2", "area_percent_of_strongest": "<1", "kinetic_energy_and_motion": "S 89%; stretches Er–S"}, {"frequency_cm-1": 195, "symmetry": "B3", "area_percent_of_strongest": "<1", "kinetic_energy_and_motion": "S 99%; turns SiS₄ groups"}, {"frequency_cm-1": 196, "symmetry": "B1", "area_percent_of_strongest": "<1", "kinetic_energy_and_motion": "S 99%; turns SiS₄ groups"}, {"frequency_cm-1": 207, "symmetry": "A", "area_percent_of_strongest": 2, "kinetic_energy_and_motion": "S 93%; bends SiS₄ groups"}, {"frequency_cm-1": 208, "symmetry": "B2", "area_percent_of_strongest": 3, "kinetic_energy_and_motion": "S 93%; stretches Er–S"}, {"frequency_cm-1": 227, "symmetry": "B1", "area_percent_of_strongest": 1, "kinetic_energy_and_motion": "S 97%; bends SiS₄ groups"}, {"frequency_cm-1": 227, "symmetry": "B3", "area_percent_of_strongest": 9, "kinetic_energy_and_motion": "S 97%; bends SiS₄ groups"}, {"frequency_cm-1": 229, "symmetry": "A", "area_percent_of_strongest": "<1", "kinetic_energy_and_motion": "S 90%; bends SiS₄ groups"}, {"frequency_cm-1": 229, "symmetry": "B2", "area_percent_of_strongest": 1, "kinetic_energy_and_motion": "S 90%; bends SiS₄ groups"}, {"frequency_cm-1": 242, "symmetry": "B3", "area_percent_of_strongest": "<1", "kinetic_energy_and_motion": "S 90%; bends SiS₄ groups"}, {"frequency_cm-1": 243, "symmetry": "B1", "area_percent_of_strongest": 2, "kinetic_energy_and_motion": "S 89%; bends SiS₄ groups"}, {"frequency_cm-1": 254, "symmetry": "A", "area_percent_of_strongest": 31, "kinetic_energy_and_motion": "S 94%; bends SiS₄ groups"}, {"frequency_cm-1": 255, "symmetry": "B2", "area_percent_of_strongest": "<1", "kinetic_energy_and_motion": "S 94%; bends SiS₄ groups"}, {"frequency_cm-1": 264, "symmetry": "B1", "area_percent_of_strongest": "<1", "kinetic_energy_and_motion": "S 89%; bends SiS₄ groups"}, {"frequency_cm-1": 268, "symmetry": "B3", "area_percent_of_strongest": "<1", "kinetic_energy_and_motion": "S 91%; bends SiS₄ groups"}, {"frequency_cm-1": 278, "symmetry": "A", "area_percent_of_strongest": 4, "kinetic_energy_and_motion": "S 91%; bends SiS₄ groups"}, {"frequency_cm-1": 278, "symmetry": "B2", "area_percent_of_strongest": 3, "kinetic_energy_and_motion": "S 91%; bends SiS₄ groups"}, {"frequency_cm-1": 282, "symmetry": "B1", "area_percent_of_strongest": "<1", "kinetic_energy_and_motion": "S 91%; bends SiS₄ groups"}, {"frequency_cm-1": 282, "symmetry": "B3", "area_percent_of_strongest": 1, "kinetic_energy_and_motion": "S 91%; bends SiS₄ groups"}, {"frequency_cm-1": 294, "symmetry": "A", "area_percent_of_strongest": 12, "kinetic_energy_and_motion": "S 90%; bends SiS₄ groups"}, {"frequency_cm-1": 295, "symmetry": "B2", "area_percent_of_strongest": "<1", "kinetic_energy_and_motion": "S 90%; bends SiS₄ groups"}, {"frequency_cm-1": 300, "symmetry": "B1", "area_percent_of_strongest": "<1", "kinetic_energy_and_motion": "S 89%; bends SiS₄ groups"}, {"frequency_cm-1": 302, "symmetry": "B3", "area_percent_of_strongest": "<1", "kinetic_energy_and_motion": "S 89%; bends SiS₄ groups"}, {"frequency_cm-1": 409, "symmetry": "A", "area_percent_of_strongest": 100, "kinetic_energy_and_motion": "S 100%; stretches Si–S symmetrically"}, {"frequency_cm-1": 409, "symmetry": "B2", "area_percent_of_strongest": "<1", "kinetic_energy_and_motion": "S 100%; stretches Si–S symmetrically"}, {"frequency_cm-1": 412, "symmetry": "B1", "area_percent_of_strongest": "<1", "kinetic_energy_and_motion": "S 100%; stretches Si–S symmetrically"}, {"frequency_cm-1": 412, "symmetry": "B3", "area_percent_of_strongest": "<1", "kinetic_energy_and_motion": "S 100%; stretches Si–S symmetrically"}, {"frequency_cm-1": 501, "symmetry": "A", "area_percent_of_strongest": "<1", "kinetic_energy_and_motion": "Si 61%, S 39%; stretches Si–S antisymmetrically"}, {"frequency_cm-1": 502, "symmetry": "B2", "area_percent_of_strongest": "<1", "kinetic_energy_and_motion": "Si 61%, S 39%; stretches Si–S antisymmetrically"}, {"frequency_cm-1": 505, "symmetry": "B1", "area_percent_of_strongest": "<1", "kinetic_energy_and_motion": "Si 61%, S 39%; stretches Si–S antisymmetrically"}, {"frequency_cm-1": 506, "symmetry": "B3", "area_percent_of_strongest": "<1", "kinetic_energy_and_motion": "Si 61%, S 39%; stretches Si–S antisymmetrically"}, {"frequency_cm-1": 541, "symmetry": "A", "area_percent_of_strongest": 1, "kinetic_energy_and_motion": "Si 63%, S 37%; stretches Si–S antisymmetrically"}, {"frequency_cm-1": 542, "symmetry": "B2", "area_percent_of_strongest": "<1", "kinetic_energy_and_motion": "Si 63%, S 37%; stretches Si–S antisymmetrically"}, {"frequency_cm-1": 548, "symmetry": "B1", "area_percent_of_strongest": "<1", "kinetic_energy_and_motion": "Si 62%, S 38%; stretches Si–S antisymmetrically"}, {"frequency_cm-1": 551, "symmetry": "B3", "area_percent_of_strongest": "<1", "kinetic_energy_and_motion": "Si 63%, S 36%; stretches Si–S antisymmetrically"}, {"frequency_cm-1": 564, "symmetry": "A", "area_percent_of_strongest": 6, "kinetic_energy_and_motion": "Si 66%, S 34%; stretches Si–S antisymmetrically"}, {"frequency_cm-1": 565, "symmetry": "B1", "area_percent_of_strongest": "<1", "kinetic_energy_and_motion": "Si 66%, S 34%; stretches Si–S antisymmetrically"}, {"frequency_cm-1": 569, "symmetry": "B2", "area_percent_of_strongest": "<1", "kinetic_energy_and_motion": "Si 66%, S 34%; stretches Si–S antisymmetrically"}, {"frequency_cm-1": 573, "symmetry": "B3", "area_percent_of_strongest": "<1", "kinetic_energy_and_motion": "Si 63%, S 37%; stretches Si–S antisymmetrically"}], "optical_modes_by_where_symmetry_allows_them": {"Raman": "21A", "Raman and infrared": "20B1 + 20B2 + 20B3"}, "mean_electronic_permittivity": 4.33}, "ground_state": {"method": "r²SCAN+rVV10", "program": "our DFT code", "energy_above_hull_meV_per_atom": 0, "magnetic_order_without_4f_moments": "none"}, "notes_on_the_results": {"notes": ["Its lines under 50 cm⁻¹ aren't counted among the strongest, in the shares or in the efficiencies. They lie close to the laser's own line, and their areas go nearly as the inverse square of an unsure frequency. As calculated, and in percent of the strongest line above 50 cm⁻¹, those areas are under 1 at 19, under 1 at 24, 2 at 30, under 1 at 37, 2 at 40, under 1 at 41, under 1 at 43 and under 1 at 50 cm⁻¹.", "In the vibration at 409 cm⁻¹, with the largest move of an atom taken as 0.1 Å, the first-order changes of length include +0.09 to +0.11 Å for Si–S (2.10 to 2.13 Å long, and changing most at 2.13), −0.05 to +0.02 Å for Er–S (2.73 to 2.93 Å long, and changing most at 2.80) and −0.10 to +0.03 Å for Cs–S (3.40 to 3.81 Å long, and changing most at 3.40).", "For the three strongest lines above 50 cm⁻¹, the sites with at least 15% of the kinetic energy are: S3 (27%), S4 (26%), S1 (24%) and S2 (22%) in the A line at 409 cm⁻¹; S4 (32%), S1 (25%), S2 (20%) and S3 (17%) in the A line at 254 cm⁻¹; S4 (25%), Si (23%), S3 (20%) and S2 (15%) in the A line at 160 cm⁻¹. An element's sites are numbered in the structure's order.", "The lowest frequency is too near zero to tell whether the crystal would distort, since for such a vibration a real one under 20 cm⁻¹ can't be told from an imaginary one.", "Polar modes are given at their transverse frequencies, with only the Raman area that is scattered within about 15 cm⁻¹ of those. Their longitudinal and oblique waves scatter at other frequencies, up to 589 cm⁻¹, and are left out of the lines, the total and the shares.", "A separate calculation of its harmonic spectrum, by frozen waves, found no imaginary mode at its own wavevectors."]}, "run_times": {"this_property": ["Our DFT code, r²SCAN+rVV10 finite-difference Γ-point phonons with their ground state (28 atoms, 18 k-points): 37 min on 16 vCPUs (AMD EPYC).", "Our DFT code, r²SCAN DFPT permittivity and Born charges with their ground state (28 atoms, 18 k-points, 4×4×4 k-mesh for the field's response in a reduced basis): 6.0 min on 16 vCPUs (AMD EPYC).", "Our DFT code, r²SCAN DFPT Raman tensors and χ⁽²⁾ with their ground state (28 atoms, 9 k-points, 72-point k-mesh for the field's response in a reduced basis): 43 min on 16 vCPUs (Intel Xeon).", "Together these used 23 vCPU-hours."]}}